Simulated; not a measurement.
{"formula": "K2Ca2US6", "space_group": "C2/m", "property": "spin–orbit splittings at the band edges", "method": {"name": "r²SCAN with spin–orbit coupling", "program": "dft", "known_error": "In our tests on 11 semiconductors with no atom heavier than tellurium, r²SCAN's split-off energies were typically 5% under the measured ones (in Carrier and Wei, arXiv:cond-mat/0403409), while its gaps are usually too narrow, and its spin splittings have had only one test against measurement (Sakano et al., arXiv:1205.3005)."}, "notes": ["The bands, and so the gap, were made self-consistent with spin–orbit coupling, with no atom moved.", "The crystal has an inversion, which with time reversal keeps every level twofold, so no band's spins are split.", "Coordinates of k are in the reciprocal axes of the conventional cell.", "The remaining notes are on the crystal's structure and ground state.", "The gap in r²SCAN+rVV10 is typically 20 to 30% too narrow, by our tests.", "With spin–orbit coupling a gap in r²SCAN+rVV10 is usually too narrow, so it needn't be nearer the real one than the gap without."], "values": {"r²SCAN_gap_without_the_coupling_eV": 1.29, "r²SCAN_gap_with_the_coupling_eV": 1.15, "valence_top_at": "zone-boundary point k = (0, 1, 0)", "conduction_bottom_at": "Γ", "valence_spin_splitting_meV": 0, "valence_spin_splitting_coefficient_α_eV_Å": 0, "conduction_spin_splitting_meV": 0, "conduction_spin_splitting_coefficient_α_eV_Å": 0}, "structure": {"cell": {"a": 6.985, "b": 11.907, "c": 7.704, "beta": 108.27}, "sites": [["K", "4g", 0, 0.1748, 0], ["Ca", "4h", 0, 0.3346, 0.5], ["U", "2c", 0, 0, 0.5], ["S", "4i", 0.2331, 0, 0.3012], ["S", "8j", 0.2213, 0.1533, 0.6995]], "relaxed_in": "r²SCAN+rVV10", "starting_structure": "a calculated one from the Alexandria database"}, "ground_state": {"method": "r²SCAN+rVV10", "program": "dft", "energy_above_hull_meV_per_atom": 53, "magnetic_order": "none"}, "notes_on_the_results": {"notes": ["Without the coupling, neither edge is a threefold level that lies clear of the other bands, so no split-off energy is given."]}, "run_times": {"this_property": ["r²SCAN single point, 2 runs (11 atoms): 19 s (32 k-points) and 44 s (160 k-points) on 4 vCPUs (Intel Xeon).", "r²SCAN single point with band energies (11 atoms, 32 k-points, bands at 77 k-points): 11 s on 16 vCPUs (Intel Xeon).", "r²SCAN single point with band energies (11 atoms, 32 k-points, bands at 28 k-points): 29 s on 4 vCPUs (Intel Xeon).", "r²SCAN+SOC single point with band energies (11 atoms, 32 k-points, with a search for the band edges over many further k-points): 10 s on 16 vCPUs (AMD EPYC).", "Together these used 12 vCPU-minutes."]}}